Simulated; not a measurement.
{"formula": "Pt3In", "space_group": "I4/mmm", "property": "orbital make-up of the electronic states", "method": {"name": "r²SCAN, with Löwdin's projections of the states", "program": "our DFT code", "known_error": "In our tests on 61 crystals, our DFT code and VASP agreed within 0.05 eV on a centre and 1 point on a share nine times in ten, but another choice of orbitals often changes a share by 10 to 60% of itself, and typically moves a centre by 0.1 eV, or by 0.3 for an early metal's d and 0.7 for a metal's p."}, "notes": ["Our DFT code projects the states on free atoms' orbitals, made orthogonal by Löwdin's method, and our own script averages over energy, so counts and shares are approximate.", "A shell's centre is the mean energy of the middle 80% of its filled states, over all its element's atoms, and its marks are the means around their 10% and 90% points. Its count includes its share of the bonds, so a formally empty shell has one too.", "Energies are from the Fermi level, and states are counted down to −12 eV, or −17 for In 5s and In 5p. A shell may have gaps between its marks, so its centre is a mean and needn't be a level. Weight in a distant band can pull a mark far out, and the centre too.", "Densities of states are of both spins, and are converged to about 5%, except beside narrow peaks and in dips. Those at the Fermi level are averaged over about 0.1 eV, so beside a steep edge they take in its tail.", "The rest of the states lies in shells that aren't named, such as most elements' outer s, or in no orbital, as between the atoms. Most metals' empty p shells aren't projected on, so their neighbours' counts and shares take in part of that weight.", "These states are calculated without spin–orbit coupling, which would split In 5p and Pt 5d."], "values": {"filled_shells": {"Pt 5d": {"electrons_per_atom": 9.0, "centre_eV": -3.19, "lower_mark_eV": -5.5, "upper_mark_eV": -1.0}, "In 5s": {"electrons_per_atom": 1.1, "centre_eV": -6.84, "lower_mark_eV": -9.3, "upper_mark_eV": -1.3}, "In 5p": {"electrons_per_atom": 2.1, "centre_eV": -4.8, "lower_mark_eV": -7.6, "upper_mark_eV": -1.8}}, "states_at_the_fermi_level_per_eV_per_atom": 0.67, "mean_states_per_eV_per_atom_in_ranges_from_the_fermi_level": {"−1.5 to 0 eV": 0.9, "−0.3 to 0 eV": 0.77, "0 to 0.3 eV": 0.46, "0 to 1.5 eV": 0.38}, "shares_at_the_fermi_level_percent": {"Pt 5d": 92, "In 5p": 4, "In 5s": 1, "the rest": 4}, "states_at_the_fermi_level_per_eV_per_atom_of_its_element": {"Pt 5d": 0.82, "In 5s": 0.015, "In 5p": 0.12}}, "structure": {"cell": {"a": 4.085, "c": 15.584}, "sites": [["Pt", "4c", 0, 0.5, 0], ["Pt", "4d", 0, 0.5, 0.25], ["Pt", "4e", 0, 0, 0.125], ["In", "4e", 0, 0, 0.3753]], "relaxed_in": "r²SCAN", "starting_structure": "a calculated one from the Alexandria database"}, "ground_state": {"method": "r²SCAN", "program": "our DFT code", "energy_above_hull_meV_per_atom": 33, "magnetic_order": "none"}, "notes_on_the_results": {"notes": ["Within 1.5 eV of the Fermi level the density of states, per eV and atom and averaged over about 0.1 eV, is highest (1.48) at the lower end of that range. Within 1.5 eV of the Fermi level it is lowest (0.29) at +0.95 eV.", "The remaining notes are on the crystal's structure and ground state.", "The crystal lies 33 meV per atom above another structure of this formula, a measured one (COD 9009698) in space group Pm-3m."]}, "run_times": {"this_property": ["Our DFT code, r²SCAN single point with density of states (8 atoms, 9×9×9 k-mesh, 17×17×17 k-mesh for the density of states): 18 s on 16 vCPUs (AMD EPYC)."]}}